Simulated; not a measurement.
{"formula": "Na2Ni2PtO6", "space_group": "C2/m", "property": "effective masses", "method": {"name": "r²SCAN+U without spin–orbit coupling or phonons, as the bare bands' conductivity masses, averaged over each edge's carriers at 300 K", "program": "The DFT code and BoltzTraP2 26.3.1"}, "notes": ["A carrier's mass is the harmonic mean over directions.", "The distance to the next band is the least at one k-point, among the states within 0.1 eV of the edge.", "Spin–orbit coupling on its heavy atoms can change the masses markedly.", "The moments are held in their order, which a real crystal may have lost at 300 K. Another order, even of nearly the same energy, can halve or double a heavy mass.", "These masses can depend strongly on the U, and with the same U two codes differed by a quarter in one of our tests. Real carriers in such a crystal may hop as small polarons, which are left out.", "Coordinates of k are in the reciprocal axes of the conventional cell.", "The remaining notes are on the crystal's structure and ground state.", "In our tests on oxides, the gap in r²SCAN with a U missed measured ones by 0.5 eV on average, and was about as often too wide as too narrow.", "r²SCAN+U can choose the wrong magnetic order, or give one to a crystal that really has none."], "caution": "Some of these results are doubtful; see the notes after them.", "values": {"electron_mass_mₑ": 2.8, "electron_masses_by_direction_mₑ": {"along [101]": 1.8, "along b": 2.3, "at 4° from [10−1]": 12}, "electron_density_of_states_mass_mₑ": 4.5, "effective_density_of_conduction_states_at_300_K_per_cm3": 2.4e+20, "conduction_bottom_at": "near k = (0.11, 1, 0.38)", "distance_to_the_next_conduction_band_of_its_spin_eV": 1.64, "hole_mass_mₑ": 5.1, "hole_masses_by_direction_mₑ": {"at 15° from a": 3.1, "along b": 6.7, "at 15° from the normal to the ab plane": 8.0}, "hole_density_of_states_mass_mₑ": 7.5, "effective_density_of_valence_states_at_300_K_per_cm3": 5.1e+20, "valence_top_at": "near k = (0.28, 1, −0.09)", "distance_to_the_next_valence_band_of_its_spin_eV": 0.21}, "structure": {"cell": {"a": 5.284, "b": 8.735, "c": 5.674, "beta": 109.19}, "sites": [["Na", "4g", 0, 0.1724, 0], ["Ni", "4h", 0, 0.3348, 0.5], ["Pt", "2c", 0, 0, 0.5], ["O", "4i", 0.2724, 0, 0.3219], ["O", "8j", 0.2156, 0.177, 0.6933]], "relaxed_in": "r²SCAN+U (U = 2.4 eV on Ni)", "starting_structure": "a calculated one from the Alexandria database"}, "ground_state": {"method": "r²SCAN+U", "program": "dft", "energy_above_hull_meV_per_atom": 8, "magnetic_order": "antiferromagnetic"}, "notes_on_the_results": {"notes": ["HSE06 puts the conduction bottom near k = (0.19, 1, 0.28), so the electrons' masses may differ from these.", "The gap of these bands, 0.58 eV, is well under HSE06's, 2.06, but HSE06 can overstate the gaps of such compounds, so either may be the nearer.", "The real crystal may be a metal, without these band edges.", "The remaining notes are on the crystal's structure and ground state.", "In rougher runs, whose k-points may differ, another magnetic order lies only 0.1 meV per Ni below the one that is given, and has a gap in r²SCAN+U that is about 0.4 eV narrower."], "on_the_method": {"known_error": "We have no test on magnets or on bands as narrow as its holes', whose masses depend strongly on the functional and the U, and whose real carriers often hop as small polarons."}}, "run_times": {"this_property": ["r²SCAN+U single point with band energies, 5 runs (11 atoms, 336 k-points, spin-polarised): from 16 s (bands at 129 k-points) to 53 s (bands at 290 k-points) on 16 vCPUs, summing to 2.6 min.", "BoltzTraP2, band interpolation and Boltzmann transport (11 atoms, 6 bands, 379 irreducible k-points): 7 s on 4 vCPUs (AMD EPYC).", "Together these used 42 vCPU-minutes."]}}